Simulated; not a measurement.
{"formula": "Bi2NiUO8", "space_group": "Cmmm", "property": "electric field gradients and quadrupole couplings", "method": {"name": "r²SCAN+U (U = 2.4 eV on Ni and 1 eV on uranium)", "program": "our DFT code", "known_error": "In our tests on 74 crystals, none a known magnet or with a U, 83 quadrupole couplings lay typically 10% from the measured ones, but small ones can be far off, and in four salts with nearly degenerate d orbitals Fe's Mössbauer splittings were mostly 1.6 to 3 times too large."}, "notes": ["The gradients are for atoms at rest. Vzz is the tensor's principal value of largest size. A coupling is the size of eQVzz/h, for the isotope's tabulated quadrupole moment Q (Stone, IAEA, INDC(NDS)-0833, 2021, and for Bi arXiv:2503.19488). A site's number counts its element's sites in the structure's order. The gradients are calculated with harder PAW data than usual, which can change the gradients at elements other than Bi by about a tenth.", "Spin–orbit coupling is left out, which can move the gradients at and beside Bi and U. In our tests it moved some heavy elements' by next to nothing, and Bi's in Bi₂Se₃ by over half.", "The gradient at Ni is less sure than the known error says. In our repeats of gradients over 0.3 × 10²¹ V/m² that passed our other checks, our DFT code's and VASP's sizes differed by over a quarter at 17 of 48 sites of Ni and 12 of 44 of Ir, against 4% of all others.", "The gradients are those of the magnetic state, whose order, uneven filling of the orbitals or slight distortion can give a site a gradient or an asymmetry that the structure's symmetry forbids. Where it makes a site's atoms differ, the largest is given. An NQR line leaves out the hyperfine field of that order, which would split it.", "The remaining notes are on the crystal's structure and ground state.", "r²SCAN+U can choose the wrong magnetic order, or give one to a crystal that really has none."], "caution": "Some of these results are doubtful; see the notes after them.", "structure": {"cell": {"a": 6.991, "b": 7.092, "c": 6.787}, "sites": [["Bi", "4k", 0, 0, 0.2374], ["Ni", "2b", 0.5, 0, 0], ["U", "2c", 0.5, 0, 0.5], ["O", "4g", 0.2093, 0, 0], ["O", "4h", 0.1939, 0, 0.5], ["O", "8n", 0, 0.3168, 0.2637]], "relaxed_in": "r²SCAN+U (U = 2.4 eV on Ni and 1 eV on uranium)", "starting_structure": "a calculated one from the Alexandria database"}, "values": {"sites": {"Bi": {"Vzz_1e21_V_per_m2": -15.9, "asymmetry": 0.46, "Vzz_axis": "along c", "isotope": "209Bi", "quadrupole_coupling_size_MHz": 162, "highest_NQR_line_MHz": 26.6}, "Ni": {"Vzz_1e21_V_per_m2": -7.36, "asymmetry": 0.34, "isotope": "61Ni", "quadrupole_coupling_size_MHz": 28.8, "highest_NQR_line_MHz": 14.7}, "U": {"Vzz_1e21_V_per_m2": null}, "O1": {"Vzz_1e21_V_per_m2": -11.5, "asymmetry": 0.8, "isotope": "17O", "quadrupole_coupling_size_MHz": 7.12, "highest_NQR_line_MHz": 1.95}, "O2": {"Vzz_1e21_V_per_m2": 7.62, "asymmetry": 0.79, "isotope": "17O", "quadrupole_coupling_size_MHz": 4.72, "highest_NQR_line_MHz": 1.29}, "O3": {"Vzz_1e21_V_per_m2": 5.76, "asymmetry": 0.73, "isotope": "17O", "quadrupole_coupling_size_MHz": 3.57, "highest_NQR_line_MHz": 0.986}}}, "ground_state": {"method": "r²SCAN+U", "program": "our DFT code", "energy_above_hull_meV_per_atom": 113, "magnetic_order": "antiferromagnetic", "kind_of_order_is_decided_in_this_method": false}, "notes_on_the_results": {"notes": ["In 10²¹ V/m², Vzz comes out as +34.4 (asymmetry 0.59) at U. That isn't given as a value, since the f shell may be partly filled, and this calculation can't be relied on for which of its orbitals are filled.", "By Löwdin's projections, Bi's p orbital along the axis of Vzz holds 0.54 electrons, and the two across it 0.52 each on average. These counts move charge from anions to cations, so they compare only between sites with like neighbours, and to about 0.03 electron. In our tests an imbalance of under 0.2 electron followed the gradient poorly.", "At Ni, O1, O2 and O3, a coarser mesh of k-points may change the gradient by up to a quarter, or by 0.04 × 10²¹ V/m² where it is small.", "The remaining notes are on the crystal's structure and ground state.", "The magnetic order is undecided, since the lowest states are too close to rank with confidence.", "The electrons with a U may settle in several states, and this is the lowest that a search found in this cell.", "The crystal comes out as a metal with its U, which suits insulators: a U favours moments, and an order of charges or orbitals that would open a gap can be missed."]}, "run_times": {"this_property": ["Our DFT code, r²SCAN+U single point with electric field gradients, 2 runs (24 atoms, spin-polarised, 800 eV cutoff): 3.3 min (250 k-points) and 9.6 min (588 k-points) on 16 vCPUs (Intel Xeon).", "Our DFT code, r²SCAN+U single point (24 atoms, 250 k-points, spin-polarised): 62 s on 16 vCPUs (Intel Xeon).", "Together these used 3.7 vCPU-hours."]}}